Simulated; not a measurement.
{"series": "Competing phases: rutile TiO₂ with n times 1 Dy for Ti and 1 F for O, in the lowest arrangement found, stress-free", "what_changes": "the share", "about": "These values are gathered from the members' own records, and the series may have further members that aren't given here. A pair of members is compared in the methods that have both. The methods disagree on it if two put it in opposite orders, each by more than any stated margin, and it's otherwise too close to tell if one is within that margin. Signs are counted likewise. A percentage is null where the mean size is within the margin. Agreement between methods doesn't show that they're right.", "quantities": [{"quantity": "the anatase phase's energy over the rutile one's, in meV per formula unit", "methods_and_checks": [{"for": ["n = 0"], "about": "DFT in VASP at 0 K, in small ordered cells, from structures that the learned potential PET-MAD proposed. Each functional has its own relaxations, but for HSE06, which is on the r²SCAN+rVV10 structures. Of the checks against measurements that bear on such cells, r²SCAN+rVV10 passed none and missed 1, as the members' records say. Every method here puts undoped anatase, brookite and α-PbO₂-type TiO₂ below rutile, though all three are measured to lie above it."}, {"for": ["n = 1 in 16 formula units, Ti₁₅DyO₃₁F", "n = 1 in 8 formula units, Ti₇DyO₁₅F"], "about": "DFT in VASP at 0 K, in small ordered cells, from structures that the learned potential PET-MAD proposed. Each functional has its own relaxations, but for HSE06, which is on the r²SCAN+rVV10 structures. Of the checks against measurements that bear on such cells, r²SCAN+rVV10 passed none and missed 1, as the members' records say. A doped cell is one arrangement in one shape of cell, either of which can decide the sign of a change. Every method here puts undoped anatase, brookite and α-PbO₂-type TiO₂ below rutile, though all three are measured to lie above it."}], "members": [{"member": "n = 0", "r²SCAN+rVV10": -4.3, "PBEsol": -62.8, "LDA": -34.6, "HSE06": -91.3}, {"member": "n = 1 in 16 formula units, Ti₁₅DyO₃₁F", "r²SCAN+rVV10": -7.5, "PBEsol": -65.8, "LDA": -37.5, "HSE06": -100.0}, {"member": "n = 1 in 8 formula units, Ti₇DyO₁₅F", "note": "From some starts the learned potential relaxed the anatase cell into another structure, which it put about 8 meV per formula unit lower, so that cell is probably only metastable. ", "r²SCAN+rVV10": -29.7, "PBEsol": -80.3, "LDA": -61.2, "HSE06": -113.1}], "agreement": {"margin": 1.5, "all methods": {"on_each_member's_sign": {"agree": 3, "disagree": 0}, "on_each_pair's_order": {"agree": 3, "disagree": 0}}, "PBEsol against r²SCAN+rVV10": {"on_each_member's_sign": {"agree": 3, "disagree": 0}, "on_each_pair's_order": {"agree": 3, "disagree": 0}, "mean_difference": -55.8, "mean_absolute_difference_as_percent_of_the_mean_size": 403.4, "mean_absolute_difference_in_changes_between_members_as_percent_of_their_mean_size": 31.1}, "LDA against r²SCAN+rVV10": {"on_each_member's_sign": {"agree": 3, "disagree": 0}, "on_each_pair's_order": {"agree": 3, "disagree": 0}, "mean_difference": -30.6, "mean_absolute_difference_as_percent_of_the_mean_size": 221.2, "mean_absolute_difference_in_changes_between_members_as_percent_of_their_mean_size": 5.9}, "HSE06 against r²SCAN+rVV10": {"on_each_member's_sign": {"agree": 3, "disagree": 0}, "on_each_pair's_order": {"agree": 3, "disagree": 0}, "mean_difference": -87.6, "mean_absolute_difference_as_percent_of_the_mean_size": 633.5, "mean_absolute_difference_in_changes_between_members_as_percent_of_their_mean_size": 35.8}}}, {"quantity": "the α-PbO₂-type phase's energy over the rutile one's, in meV per formula unit", "methods_and_checks": [{"for": ["n = 0"], "about": "DFT in VASP at 0 K, in small ordered cells, from structures that the learned potential PET-MAD proposed. Each functional has its own relaxations, but for HSE06, which is on the r²SCAN+rVV10 structures. Of the checks against measurements that bear on such cells, r²SCAN+rVV10 passed none and missed 1, as the members' records say. Every method here puts undoped anatase, brookite and α-PbO₂-type TiO₂ below rutile, though all three are measured to lie above it."}, {"for": ["n = 1 in 16 formula units, Ti₁₅DyO₃₁F", "n = 1 in 8 formula units, Ti₇DyO₁₅F"], "about": "DFT in VASP at 0 K, in small ordered cells, from structures that the learned potential PET-MAD proposed. Each functional has its own relaxations, but for HSE06, which is on the r²SCAN+rVV10 structures. Of the checks against measurements that bear on such cells, r²SCAN+rVV10 passed none and missed 1, as the members' records say. A doped cell is one arrangement in one shape of cell, either of which can decide the sign of a change. Every method here puts undoped anatase, brookite and α-PbO₂-type TiO₂ below rutile, though all three are measured to lie above it."}], "members": [{"member": "n = 0", "r²SCAN+rVV10": -26.6, "PBEsol": -22.4, "LDA": -28.5, "HSE06": -6.2}, {"member": "n = 1 in 16 formula units, Ti₁₅DyO₃₁F", "r²SCAN+rVV10": -44.0, "PBEsol": -34.8, "LDA": -46.4, "HSE06": -21.0}, {"member": "n = 1 in 8 formula units, Ti₇DyO₁₅F", "note": "The α-PbO₂-type cell is partly rebuilt, since its framework has 2 bonds that the ideal phase lacks. ", "r²SCAN+rVV10": -49.5, "PBEsol": -33.1, "LDA": -53.8, "HSE06": -16.7}], "agreement": {"margin": 1.5, "all methods": {"on_each_member's_sign": {"agree": 3, "disagree": 0}, "on_each_pair's_order": {"agree": 2, "disagree": 1}}, "PBEsol against r²SCAN+rVV10": {"on_each_member's_sign": {"agree": 3, "disagree": 0}, "on_each_pair's_order": {"agree": 2, "disagree": 1}, "mean_difference": 9.93, "mean_absolute_difference_as_percent_of_the_mean_size": 24.8, "mean_absolute_difference_in_changes_between_members_as_percent_of_their_mean_size": 53.3}, "LDA against r²SCAN+rVV10": {"on_each_member's_sign": {"agree": 3, "disagree": 0}, "on_each_pair's_order": {"agree": 3, "disagree": 0}, "mean_difference": -2.87, "mean_absolute_difference_as_percent_of_the_mean_size": 7.2, "mean_absolute_difference_in_changes_between_members_as_percent_of_their_mean_size": 10.5}, "HSE06 against r²SCAN+rVV10": {"on_each_member's_sign": {"agree": 3, "disagree": 0}, "on_each_pair's_order": {"agree": 2, "disagree": 1}, "mean_difference": 25.4, "mean_absolute_difference_as_percent_of_the_mean_size": 63.4, "mean_absolute_difference_in_changes_between_members_as_percent_of_their_mean_size": 54.1}}}]}